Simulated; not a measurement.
{"formula": "SrZrV2O8", "space_group": "C2/m", "property": "refractive index and optical absorption", "method": {"name": "r²SCAN by independent particles, moved to HSE06's gap, without excitons, local fields, phonons or spin–orbit coupling", "program": "dft", "known_error": "In our tests on 54 crystals with direct gaps over 1.2 eV, it missed the refractive index measured below the gap by 3% on average, while Abbe numbers were about a quarter too high, and absorption near the edge was often only half the measured."}, "notes": ["The onsets share the error of HSE06's gap. In our tests on 35 oxides of early transition metals to which it gave over 4 eV, HSE06's gap was always wider than the measured one, mostly an edge of absorption, by 1.0 eV on average.", "Coordinates of k are in the reciprocal axes of the conventional cell.", "The remaining notes are on the crystal's structure and ground state.", "In our tests on thirteen oxides of pentavalent V, the gap in r²SCAN was from 13% narrower than the measured one to 30% wider, and more often wider."], "values": {"refractive_index_at_long_wavelengths": 1.95, "electronic_permittivity": 3.79, "refractive_index_at_589_nm": 2.0, "refractive_index_at_589_nm_by_polarisation": {"along b": 1.98, "nearly perpendicular to the bc plane": 1.98, "at 4° from c": 2.04}, "birefringence_at_long_wavelengths": 0.061, "birefringence_at_589_nm": 0.059, "abbe_number": 25, "onset_of_direct_absorption_at_1_per_μm_eV": 4.64, "onset_above_band_gap_eV": 0.15, "onset_of_direct_absorption_at_10_per_μm_eV": 5.17, "direct_absorption_at_589_nm_per_μm": 0, "efficiency_of_an_ideal_solar_cell_0.5_μm_thick_by_direct_absorption_percent": 0.0}, "structure": {"cell": {"a": 8.75, "b": 5.747, "c": 7.368, "beta": 91.09}, "sites": [["Sr", "2a", 0, 0, 0], ["Zr", "2c", 0, 0, 0.5], ["V", "4i", 0.3661, 0, 0.7278], ["O", "4i", 0.2318, 0, 0.5587], ["O", "4i", 0.2865, 0, 0.9282], ["O", "8j", 0.025, 0.2457, 0.2911]], "relaxed_in": "r²SCAN", "starting_structure": "a calculated one, made by putting other elements into a structure from the Materials Project or the Crystallography Open Database and relaxing it with the learned potential PET-OMat"}, "ground_state": {"method": "r²SCAN", "program": "dft", "energy_above_hull_meV_per_atom": 4, "magnetic_order": "none"}, "notes_on_the_results": {"notes": ["Every transition is moved up by 1.12 eV, which makes the least direct gap 4.58 eV, as in HSE06. The band gap in HSE06 is 4.49 eV, and without phonons nothing is absorbed between the two.", "The transition across r²SCAN's least direct gap, at a point near k = (0.04, 0, −0.35), is weak: its Kane energy 2|p|²/m is 0.03 eV, as a mean over polarisations. The first transition at that point whose mean Kane energy is 1 eV or more lies 1.87 eV higher.", "Some polarisation reaches 1 per μm at 4.60 eV, and at 5.06 eV all of them do, a spread of 0.47 eV. The first polarisation lies along b and the last at 40° from a, 90° apart.", "Up to 12 eV, the mean ε₂, smoothed by 0.1 eV, has peaks of 5.4 at 5.9 eV and 5.2 at 7.5 eV."]}, "run_times": {"this_property": ["HSE06 single point with band energies (12 atoms, 36 k-points, bands at 5 k-points): 17 s on 16 vCPUs (AMD EPYC).", "r²SCAN single point with independent-particle optics, 2 runs (12 atoms, 96 k-points): 18 s (1 k-point for the optics, 41 empty bands) and 2.9 min (59 empty bands, k·p interpolation between the k-points) on 4 vCPUs (AMD EPYC).", "Together these used 17 vCPU-minutes."]}}